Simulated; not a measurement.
{"formula": "Sc2TiPd9", "space_group": "P4/mmm", "property": "electric field gradients and quadrupole couplings", "method": {"name": "r²SCAN", "program": "our DFT code", "known_error": "In our tests on 74 crystals, 83 quadrupole couplings of various elements lay typically 10% from the measured ones, and within 25% four times in five, though small ones can be far off."}, "notes": ["The gradients are for atoms at rest. Vzz is the tensor's principal value of largest size. A coupling is the size of eQVzz/h, for the isotope's tabulated quadrupole moment Q (Stone, IAEA, INDC(NDS)-0833, 2021). A site's number counts its element's sites in the structure's order."], "caution": "Some of these results are doubtful; see the notes after them.", "structure": {"cell": {"a": 3.945, "c": 11.848}, "sites": [["Sc", "2g", 0, 0, 0.3328], ["Ti", "1a", 0, 0, 0], ["Pd", "1c", 0.5, 0.5, 0], ["Pd", "2e", 0, 0.5, 0.5], ["Pd", "2h", 0.5, 0.5, 0.3298], ["Pd", "4i", 0, 0.5, 0.1596]], "relaxed_in": "r²SCAN", "starting_structure": "a calculated one from the Alexandria database"}, "values": {"sites": {"Sc": {"Vzz_1e21_V_per_m2": 0.19, "asymmetry": 0.0, "Vzz_axis": "along c", "isotope": "45Sc", "quadrupole_coupling_size_MHz": 1.03, "highest_NQR_line_MHz": 0.222}, "Ti": {"Vzz_1e21_V_per_m2": -0.43, "asymmetry": 0.0, "isotope": "49Ti", "quadrupole_coupling_size_MHz": 2.57, "highest_NQR_line_MHz": 0.551}, "Pd1": {"Vzz_1e21_V_per_m2": -7.56, "asymmetry": 0.0, "isotope": "105Pd", "quadrupole_coupling_size_MHz": 121, "highest_NQR_line_MHz": 36.2}, "Pd2": {"Vzz_1e21_V_per_m2": -8.4, "asymmetry": 0.08, "isotope": "105Pd", "quadrupole_coupling_size_MHz": 134, "highest_NQR_line_MHz": 40.2}, "Pd3": {"Vzz_1e21_V_per_m2": -8.71, "asymmetry": 0.0, "isotope": "105Pd", "quadrupole_coupling_size_MHz": 139, "highest_NQR_line_MHz": 41.7}, "Pd4": {"Vzz_1e21_V_per_m2": -8.23, "asymmetry": 0.01, "isotope": "105Pd", "quadrupole_coupling_size_MHz": 131, "highest_NQR_line_MHz": 39.4}}}, "ground_state": {"method": "r²SCAN", "program": "our DFT code", "energy_above_hull_meV_per_atom": 0, "magnetic_order": "none"}, "notes_on_the_results": {"notes": ["The gradient at Pd1, Pd2, Pd3 and Pd4 is what is left of large parts that cancel. In our repeats of gradients over 0.3 × 10²¹ V/m² that passed our other checks, our DFT code's and VASP's sizes differed by over a quarter at 3 of 36 sites of Pd and 12 of 55 of Pt.", "At Ti, Pd1, Pd2, Pd3 and Pd4, a coarser mesh of k-points may change the gradient by up to a quarter, or by 0.04 × 10²¹ V/m² where it is small."]}, "run_times": {"this_property": ["Our DFT code, r²SCAN single point with electric field gradients (12 atoms, 1,014 k-points): 14 s on 16 vCPUs (AMD EPYC).", "Our DFT code, r²SCAN single point with electric field gradients (12 atoms, 486 k-points): 26 s on 4 vCPUs (AMD EPYC).", "Together these used 5.5 vCPU-minutes."]}}